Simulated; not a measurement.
{"formula": "CaAu6Si2", "space_group": "P4/mmm", "property": "electric field gradients and quadrupole couplings", "method": {"name": "r²SCAN", "program": "dft", "known_error": "These runs use's own PAW data, which differ from the ground state's."}, "notes": ["The gradients are for atoms at rest. Vzz is the tensor's principal value of largest size. A coupling is the size of eQVzz/h, for the isotope's tabulated quadrupole moment Q (Stone, IAEA, INDC(NDS)-0833, 2021). A site's number counts its element's sites in the structure's order.", "Spin–orbit coupling is left out, which can move the gradients at and beside Au. In our tests it moved some heavy elements' by next to nothing, and Bi's in Bi₂Se₃ by over half."], "caution": "Some of these results are doubtful; see the notes after them.", "values": {"sites": {"Ca": {"Vzz_1e21_V_per_m2": -0.97, "asymmetry": 0.0, "isotope": "43Ca", "quadrupole_coupling_size_MHz": 0.961, "highest_NQR_line_MHz": 0.206}, "Au1": {"Vzz_1e21_V_per_m2": 4.61, "asymmetry": 0.0, "Vzz_axis": "along c", "isotope": "197Au", "quadrupole_coupling_size_MHz": 61.0, "highest_NQR_line_MHz": 30.5}, "Au2": {"Vzz_1e21_V_per_m2": 5.39, "asymmetry": 0.0, "Vzz_axis": "along c (towards a neighbouring Si)", "isotope": "197Au", "quadrupole_coupling_size_MHz": 71.3, "highest_NQR_line_MHz": 35.7}, "Au3": {"Vzz_1e21_V_per_m2": -9.64, "asymmetry": 0.95, "Vzz_axis": "at right angles to c", "isotope": "197Au", "quadrupole_coupling_size_MHz": 128, "highest_NQR_line_MHz": 72.7}, "Si": {"Vzz_1e21_V_per_m2": 0.72, "asymmetry": 0.0}}}, "structure": {"cell": {"a": 4.417, "c": 8.469}, "sites": [["Ca", "1a", 0, 0, 0], ["Au", "1b", 0, 0, 0.5], ["Au", "1d", 0.5, 0.5, 0.5], ["Au", "4i", 0, 0.5, 0.272], ["Si", "2h", 0.5, 0.5, 0.1397]], "relaxed_in": "r²SCAN", "starting_structure": "a calculated one from the Alexandria database"}, "ground_state": {"method": "r²SCAN", "program": "dft", "energy_above_hull_meV_per_atom": 2, "magnetic_order": "none"}, "notes_on_the_results": {"notes": ["By Löwdin's projections in the DFT code, Au1's d orbitals hold 9.82 electrons, and dxy + dx²−y² − (dxz + dyz)/2 − dz² is 0.00, with z along the axis of Vzz; Au2's d orbitals hold 9.75 electrons, and dxy + dx²−y² − (dxz + dyz)/2 − dz² is +0.04, with z along the axis of Vzz; Au3's d orbitals hold 9.66 electrons, and dxy + dx²−y² − (dxz + dyz)/2 − dz² is +0.08, with z along the axis of Vzz. These counts move charge from anions to cations, so they compare only between sites with like neighbours, and to about 0.03 electron. A positive imbalance makes Vzz more positive, but uneven p orbitals, which aren't counted, often outweigh it.", "The gradient at Au1, Au2 and Au3 is less sure than the known error says. Those of linear gold(I) were 11 to 38% too small, and those of square-planar gold(III) up to 1.9 mm/s off, most of all where the measured one is near zero.", "At Ca and Si, a coarser mesh of k-points may change the gradient by up to a quarter, or by 0.04 × 10²¹ V/m² where it is small.", "Where the asymmetry is near 1, Vzz's sign and axis say little."]}, "run_times": {"this_property": ["r²SCAN single point with electric field gradients (9 atoms, 2,366 k-points): 96 s on 4 vCPUs (Intel Xeon).", "r²SCAN single point with electric field gradients on a coarser k-mesh as a check (9 atoms, 1,152 k-points): 22 s on 4 vCPUs (Intel Xeon).", "r²SCAN single point (9 atoms, 512 k-points): 21 s on 4 vCPUs (AMD EPYC).", "Together these used 9.3 vCPU-minutes."]}}